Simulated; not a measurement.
{"formula": "ScGa3N4", "space_group": "Cm", "property": "vacancy", "of": {"defect": "N vacancy", "site": ["N", "2a", 0.5645, 0, 0.242], "charge": 0}, "method": {"name": "r²SCAN supercell, relaxed in a fixed cell", "program": "dft", "known_error": "In 25 pure metals the vacancy's energy was 0.3 eV from the measured one on average and up to 1.1 eV off, and five vacancies other than O's in compounds with a gap were 0.2 to 1.1 eV too low; no alloy or metallic compound was checked, and of magnetic compounds only two oxides, whose O vacancies were 0.3 and 0.9 eV too high."}, "notes": ["It is in a supercell of 80 atoms that repeats every 10.1 Å.", "In the compound the chemical potential of N is at most its element's, and wherever it is lower, the vacancy costs less by as much.", "Only the neutral defect was calculated, though in a crystal with a gap a charged one may cost less.", "An element's sites are numbered in the order in which the structure lists them.", "The remaining notes are on the crystal's structure and ground state.", "The gap in r²SCAN is typically 20 to 30% too narrow, by our tests."], "values": {"formation_energy_with_its_atom_put_in_its_element_eV": 3.3, "the_same_with_no_atom_moved_eV": 3.76, "element_as": "N₂ molecules", "change_of_net_moment_muB": 1.0}, "structure": {"cell": {"a": 11.922, "b": 3.263, "c": 5.664, "beta": 118.33}, "sites": [["Sc", "2a", 0, 0, 0], ["Ga", "2a", 0.2433, 0, 0.9038], ["Ga", "2a", 0.4974, 0, 0.4916], ["Ga", "2a", 0.7493, 0, 0.4161], ["N", "2a", 0.057, 0, 0.7067], ["N", "2a", 0.3067, 0, 0.3015], ["N", "2a", 0.5645, 0, 0.242], ["N", "2a", 0.8014, 0, 0.8011]], "relaxed_in": "r²SCAN", "starting_structure": "an ordered model of a disordered alloy, made by putting other elements into a structure from the Materials Project or the Crystallography Open Database and relaxing it with the learned potential PET-OMat"}, "ground_state": {"method": "r²SCAN", "program": "dft", "energy_above_hull_meV_per_atom": 135, "magnetic_order": "none"}, "notes_on_the_results": {"notes": ["Of the sites that DFT relaxed, the cheapest is N3.", "Relaxing moves the nearest atoms: 2 Ga by 0.09 Å inwards on average; 2 Sc by 0.14 Å inwards on average.", "The crystal's gap in r²SCAN is 2.58 eV, and the vacancy leaves 1.0 electrons in it, about 0.5 eV above the valence band, and 1.0 electrons in it, about 1.9 eV above the valence band. Further filled levels lie up to about 0.3 eV above the valence band.", "A learned potential (PET-OMat) gave DFT its first guesses, and found no other low minimum by pushing the atoms around this vacancy. Also relaxed: N1, 0.17 eV higher (its largest move is Sc's 0.14 Å and its highest filled level lies about 2.0 eV above the valence band); N4, 0.37 eV higher (its largest move is Sc's 0.19 Å and its highest filled level lies about 2.1 eV above the valence band); N2, 0.76 eV higher (its largest move is N's 0.14 Å and its highest filled level lies about 2.8 eV above the valence band)."]}, "run_times": {"this_property": ["The learned potential PET-OMat, relaxations of a supercell with a vacancy (79 atoms, 4 defect positions): 86 s on 16 vCPUs (AMD EPYC).", "r²SCAN relaxation in a fixed cell, 9 runs (9 k-points): from 31 s (80 atoms, 5 steps) to 76 s (79 atoms, spin-polarised, 4 steps) on 16 vCPUs (AMD EPYC), summing to 7.4 min.", "r²SCAN single point, 13 runs (79 atoms): from 22 s (9 k-points) to 82 s (3×3×3 k-mesh, spin-polarised) on 16 vCPUs (AMD EPYC), summing to 9.5 min.", "r²SCAN single point, 2 runs (8 atoms): 7 s (90 k-points) and 10 s (270 k-points) on 4 vCPUs (AMD EPYC).", "Together these used 4.9 vCPU-hours.", "Its runs, timed or not, include those on the perfect crystal, but not any shared ones behind its element's energy."]}}